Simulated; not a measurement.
{"formula": "AgTiF6", "space_group": "P-1", "property": "effective masses", "method": {"name": "r²SCAN without spin–orbit coupling or phonons, as the bare bands' conductivity masses, averaged over each edge's carriers at 300 K", "program": "The DFT code and BoltzTraP2 26.3.1"}, "notes": ["A carrier's mass is the harmonic mean over directions.", "The distance to the next band is the least at one k-point, among the states within 0.1 eV of the edge.", "The moments are held in their order, which a real crystal may have lost at 300 K. Another order, even of nearly the same energy, can halve or double a heavy mass.", "Values are capped at 50 mₑ. A heavier mass is only rough, and the interpolation's noise can make it far too light.", "The remaining notes are on the crystal's structure and ground state.", "r²SCAN can choose the wrong magnetic order, or give one to a crystal that really has none."], "caution": "Some of these results are doubtful; see the notes after them.", "structure": {"cell": {"a": 5.07, "b": 5.2, "c": 5.787, "alpha": 93.57, "beta": 116.88, "gamma": 119.11}, "sites": [["Ag", "1a", 0, 0, 0], ["Ti", "1g", 0, 0.5, 0.5], ["F", "2i", 0.1262, 0.3985, 0.2629], ["F", "2i", 0.1511, 0.2945, 0.7119], ["F", "2i", 0.4734, 0.8809, 0.7289]], "relaxed_in": "r²SCAN", "starting_structure": "a measured one from the Crystallography Open Database"}, "values": {"electron_mass_mₑ": 18, "electron_masses_by_direction_mₑ": {"at 35° from the normal to the ab plane": 10, "at 21° from a": 14, "at 40° from b": "over 50"}, "electron_density_of_states_mass_mₑ": 17, "effective_density_of_conduction_states_at_300_K_per_cm3": 1.8e+21, "distance_to_the_next_conduction_band_of_its_spin_eV": 2.64, "hole_mass_mₑ": 9.2, "hole_masses_by_direction_mₑ": {"at 42° from the normal to the ac plane": 4.5, "at 27° from the normal to the ab plane": 16, "at 23° from a": 23}, "hole_density_of_states_mass_mₑ": 10, "effective_density_of_valence_states_at_300_K_per_cm3": 7.9e+20, "distance_to_the_next_valence_band_of_its_spin_eV": 0.22}, "ground_state": {"method": "r²SCAN", "program": "dft", "energy_above_hull_meV_per_atom": 0, "magnetic_order": "antiferromagnetic"}, "notes_on_the_results": {"notes": ["Electrons: 10.2 mₑ at 35° from the normal to the ab plane, 14.4 at 21° from a and 2000 at 40° from b, with a harmonic mean of 17.8. Their density-of-states mass, with all bands and valleys, is 17.2 mₑ. At the edge's own wavevector, the next band of its spin lies 2.78 eV higher. Among the states within 0.1 eV of the edge, that vertical distance falls to about 2.64 eV.", "The gap of these bands, 1.05 eV, is well under HSE06's, 2.95, so their edges may be other states than the real ones, or have other shapes.", "The magnetic cell is twice as large as the crystal's primitive cell. That folds the bands, so the next band can be the same one, brought from another wavevector.", "The remaining notes are on the crystal's structure and ground state.", "Without a U, the gap in r²SCAN of a compound with moments on an open d shell can be several times too narrow."], "on_the_method": {"known_error": "We have no test on magnets or on bands as narrow as its electrons' and holes', whose masses depend strongly on the functional, and whose real carriers often hop as small polarons."}}, "run_times": {"this_property": ["r²SCAN single point with band energies, 6 runs (16 atoms, 196 k-points, spin-polarised): from 18 s (bands at 1 k-point) to 89 s (bands at 320 k-points) on 16 vCPUs, summing to 4.2 min.", "BoltzTraP2, band interpolation and Boltzmann transport (16 atoms, 8 bands, 417 irreducible k-points): 6 s on 4 vCPUs (Intel Xeon).", "Together these used 68 vCPU-minutes."]}}